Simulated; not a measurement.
{"formula": "CuGaS2", "space_group": "I-42d", "property": "the optical frequencies, with the atoms that move in each", "method": {"name": "lattice dynamics at Γ, starting from the crystal as relaxed in RPBE", "program": "our DFT code", "run_in": "RPBE", "as_run": ["Our DFT code calculated the vibrations at Γ by perturbation theory in RPBE, for the relaxed crystal."], "in_general": "The harmonic frequencies at the zone centre of the primitive cell are calculated in the ground state's own method and magnetic order, for a metal or an insulator. They leave out the longitudinal shift, anharmonicity and the rest of the zone, so they can't show that a crystal is stable. Against 15 or more crystals' measurements, r²SCAN's and HSE06's highest frequency was typically 2 or 3% off, more if soft. Our DFT code gives the force constants, or VASP the forces on displaced atoms, from which our own scripts take them. The scripts impose the crystal's symmetry and the acoustic sum rule, and find the modes."}, "notes": ["Our DFT code calculated the vibrations at Γ by perturbation theory in RPBE, for the relaxed crystal."], "values": {"lowest_optical_vibration_at_Γ_in_cm⁻¹": 77, "highest_vibration_at_Γ_without_the_longitudinal_shift_in_cm⁻¹": 326}, "structure": {"cell": {"a": 5.438, "c": 10.749}, "sites": [["Cu", "4a", 0, 0, 0], ["Ga", "4b", 0, 0, 0.5], ["S", "8d", 0.2501, 0.25, 0.125]], "relaxed_in": "RPBE", "starting_structure": "a measured one from the Crystallography Open Database"}, "notes_on_the_results": {"notes": ["Optical vibrations at Γ in cm⁻¹, each with the element that has the largest share of its kinetic energy: 77 (×2, 80% Cu), 91 (54% Cu), 96 (82% Cu), 110 (×2, 53% Ga), 152 (×2, 47% Ga), 183 (69% Ga), 226 (74% S), 238 (×2, 81% S), 269 (100% S), 278 (100% S), 297 (×2, 66% S), 314 (100% S), 318 (×2, 83% S), 320 (81% S), 326 (84% S). In a polar crystal these are the transverse frequencies.", "Each element's frequency in cm⁻¹, if one of its atoms moved in every primitive cell, all in step, with the other atoms held, as a root mean square over sites and directions: Cu 113, Ga 185 and S 266. The root mean square of all the frequencies at Γ, with the three acoustic ones as zero, is 217 cm⁻¹."]}, "run_times": {"this_calculation": ["Our DFT code, RPBE DFPT Γ-point phonons with their ground state (8 atoms, 245 k-points): 51 s on 16 vCPUs (Intel Xeon)."]}}